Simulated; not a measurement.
{"formula": "Cs2CeTb2Se6", "space_group": "C2/m", "property": "band gap", "method": {"name": "HSE06, without phonons or spin–orbit coupling", "program": "our DFT code", "known_error": "In our three tests on gaps that end in an empty f level, HSE06 without spin–orbit coupling lay 0 to 1.1 eV above the measured optical gap."}, "notes": ["Real 4f levels can lie within the gap, and absorb light below it.", "Coordinates of k are in the reciprocal axes of the conventional cell.", "The remaining notes are on the crystal's structure and ground state.", "Tb is calculated as trivalent, with its 4f electrons held in the core, so their moment and levels are left out. Its PAW file is pslibrary's, regenerated with an added f projector that was set by agreement with VASP.", "r²SCAN leaves the 4f electron of trivalent Ce at the Fermi level, which can make an insulator a metal. A partly filled 4f shell has several states in r²SCAN, and a calculation can end in one that is up to 0.1 eV per atom above the lowest."], "caution": "The crystal's structure or ground state is in some doubt; see the notes after the results.", "values": {"band_gap_eV": 2.08, "gap_type": "indirect, but nearly direct", "valence_top_at": "Γ", "conduction_bottom_at": "zone-boundary point k = (0.5, 0.5, −0.5)", "least_direct_gap_eV": 2.11, "least_direct_gap_at": "zone-boundary point k = (0, 0, 0.5)"}, "structure": {"cell": {"a": 7.226, "b": 12.527, "c": 8.812, "beta": 106.08}, "sites": [["Cs", "4g", 0, 0.1679, 0], ["Ce", "2c", 0, 0, 0.5], ["Tb", "4h", 0, 0.3333, 0.5], ["Se", "4i", 0.2696, 0, 0.3158], ["Se", "8j", 0.228, 0.1655, 0.6844]], "relaxed_in": "r²SCAN+rVV10", "starting_structure": "a calculated one from the Alexandria database"}, "ground_state": {"method": "r²SCAN+rVV10", "program": "our DFT code", "energy_above_hull_meV_per_atom": 23, "band_gap_eV": 1.15, "magnetic_order_without_the_4f_moments_of_Tb": "none"}, "notes_on_the_results": {"notes": ["The remaining notes are on the crystal's structure and ground state.", "Its Ce comes out tetravalent, with no moment, which is doubtful in a compound without N, O, F or Cl: in our tests Ce was trivalent in all 30 such compounds that had a gap and a measured structure, though most of their formulas ask for that. So the real crystal, if it exists, may have moments on Ce, and then a narrower gap or none, whatever the method's usual error."]}, "run_times": {"this_property": ["Our DFT code, HSE06 single point with band energies (11 atoms, 45 k-points, bands at 6 k-points): 9.0 min on 16 vCPUs (Intel Xeon)."]}}